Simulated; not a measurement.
{"formula": "CoCrV4O12", "space_group": "P1", "property": "Bader charges", "method": {"name": "r²SCAN+U (U = 2.3 eV on Co, 1 eV on Cr and 1 eV on V), with Bader's analysis of the density", "program": "our DFT code", "known_error": "In our tests on over 100 crystals, our DFT code's and VASP's mean charges of an element differed by 0.01 e in the median, and by about 0.3 e at most, in perchlorates, where our DFT code's match a calculation with all the electrons."}, "notes": ["Sites are numbered by element in the order of the structure's list, and are given only where an element's atoms differ by 0.05 e or more.", "A Bader charge is not an oxidation state: in a salt it's usually smaller, and in an alloy it also counts how the atoms share the space.", "Our own script averages the atoms' charges, and gives any maximum of the density on a bond between two like atoms of a non-metal or metalloid to those atoms.", "The remaining notes are on the crystal's structure and ground state.", "In our tests on oxides, the gap in r²SCAN with a U missed measured ones by 0.5 eV on average, and was about as often too wide as too narrow.", "r²SCAN+U can choose the wrong magnetic order, or give one to a crystal that really has none.", "With a U, an order of the d orbitals can distort a crystal far more than it really does."], "caution": "The crystal's structure or ground state is in some doubt; see the notes after the results.", "values": {"mean_charges_e": {"Co": 1.49, "Cr": 1.95, "V": 2.28, "O": -1.05}, "charges_of_unlike_sites_e": {"V1": 2.32, "V2": 2.3, "V3": 2.18, "V4": 2.33, "O1": -1.04, "O2": -0.97, "O3": -1.11, "O4": -1.05, "O5": -1.03, "O6": -1.03, "O7": -1.08, "O8": -0.99, "O9": -1.14, "O10": -1.07, "O11": -1.02, "O12": -1.05}, "mean_basin_volumes_Å3": {"Co": 9.4, "Cr": 7.8, "V": 7.6, "O": 15.5}}, "structure": {"cell": {"a": 5.704, "b": 6.631, "c": 6.71, "alpha": 83.75, "beta": 75.36, "gamma": 74.58}, "sites": [["Co", "1a", 0, 0, 0], ["Cr", "1a", 0.5114, 0.166, 0.8267], ["V", "1a", 0.0195, 0.8805, 0.5238], ["V", "1a", 0.0247, 0.4751, 0.1045], ["V", "1a", 0.5216, 0.2855, 0.3037], ["V", "1a", 0.5296, 0.6941, 0.7028], ["O", "1a", 0.0081, 0.704, 0.9697], ["O", "1a", 0.0202, 0.9998, 0.2969], ["O", "1a", 0.1473, 0.2652, 0.9423], ["O", "1a", 0.2201, 0.4527, 0.2677], ["O", "1a", 0.3281, 0.7467, 0.5339], ["O", "1a", 0.4297, 0.8833, 0.8766], ["O", "1a", 0.4688, 0.171, 0.544], ["O", "1a", 0.542, 0.4554, 0.81], ["O", "1a", 0.6198, 0.1245, 0.0882], ["O", "1a", 0.7311, 0.4597, 0.2471], ["O", "1a", 0.8293, 0.7022, 0.5592], ["O", "1a", 0.8856, 0.0549, 0.7122]], "relaxed_in": "r²SCAN+U (U = 2.3 eV on Co, 1 eV on Cr and 1 eV on V)", "starting_structure": "a calculated one from the Alexandria database"}, "ground_state": {"method": "r²SCAN+U", "program": "our DFT code", "energy_above_hull_meV_per_atom": 49, "magnetic_order": "ferrimagnetic", "kind_of_order_is_decided_in_this_method": false}, "notes_on_the_results": {"notes": ["The remaining notes are on the crystal's structure and ground state.", "The crystal's relaxation began in space group C2 with 18 atoms in the primitive cell, and didn't keep that symmetry.", "The magnetic order is undecided, since the lowest states are too close to rank with confidence."]}, "run_times": {"this_property": ["Our DFT code, r²SCAN+U single point with Bader charges (18 atoms, 210 k-points, spin-polarised): 2.0 min on 16 vCPUs (AMD EPYC)."]}}